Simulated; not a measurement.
{"formula": "CuVO(SeO3)2", "space_group": "P2_1/c", "property": "effective masses", "method": {"name": "r²SCAN+rVV10 without spin–orbit coupling or phonons, as the bare bands' conductivity masses, averaged over each edge's carriers at 300 K", "program": "The DFT code and BoltzTraP2 26.3.1", "known_error": "We have no test on magnets or on bands as narrow as its electrons' and holes', whose masses depend strongly on the functional, and whose real carriers often hop as small polarons."}, "notes": ["The layers lie in the bc plane.", "A carrier's mass is the harmonic mean over directions.", "The distance to the next band is the least at one k-point, among the states within 0.1 eV of the edge.", "The moments are held in their order, which a real crystal may have lost at 300 K. Another order, even of nearly the same energy, can halve or double a heavy mass.", "Values are capped at 50 mₑ. A heavier mass is only rough, and the interpolation's noise can make it far too light.", "The remaining notes are on the crystal's structure and ground state.", "r²SCAN binds monovalent Cu in oxides too weakly against divalent Cu and the metal, by about 0.1 eV for each Cu atom in our test against measurement. So it makes Cu₂O unstable against CuO and Cu, though the real one is stable.", "Without a U, the gap in r²SCAN+rVV10 of a compound with moments on an open d shell can be several times too narrow.", "r²SCAN+rVV10 can choose the wrong magnetic order, or give one to a crystal that really has none."], "caution": "Some of these results are doubtful; see the notes after them.", "structure": {"cell": {"a": 7.865, "b": 8.826, "c": 8.415, "beta": 101.04}, "sites": [["Cu", "4e", 0.1323, 0.1231, 0.4836], ["V", "4e", 0.2005, 0.5068, 0.4454], ["Se", "4e", 0.1771, 0.673, 0.785], ["Se", "4e", 0.383, 0.2305, 0.2506], ["O", "4e", 0.0587, 0.595, 0.6103], ["O", "4e", 0.0822, 0.5923, 0.9325], ["O", "4e", 0.0839, 0.6534, 0.2748], ["O", "4e", 0.2286, 0.181, 0.0787], ["O", "4e", 0.2772, 0.1028, 0.7702], ["O", "4e", 0.3349, 0.1074, 0.3873], ["O", "4e", 0.365, 0.6109, 0.5179]], "relaxed_in": "r²SCAN+rVV10", "starting_structure": "a measured one from the Crystallography Open Database"}, "values": {"electron_mass_mₑ": 13, "electron_masses_by_direction_mₑ": {"along c": 4.8, "along b": "over 50", "normal to the bc plane": "over 50"}, "electron_mass_within_layers_mₑ": 9.1, "electron_density_of_states_mass_mₑ": 9.0, "effective_density_of_conduction_states_at_300_K_per_cm3": 6.8e+20, "distance_to_the_next_conduction_band_of_its_spin_eV": 0.0, "hole_mass_mₑ": 14, "hole_masses_by_direction_mₑ": {"along b": 6.4, "along c": 18, "normal to the bc plane": "over 50"}, "hole_mass_within_layers_mₑ": 9.4, "hole_density_of_states_mass_mₑ": 19, "effective_density_of_valence_states_at_300_K_per_cm3": 2.1e+21, "distance_to_the_next_valence_band_of_its_spin_eV": 0.0}, "ground_state": {"method": "r²SCAN+rVV10", "program": "dft", "energy_above_hull_meV_per_atom": 15, "magnetic_order": "antiferromagnetic"}, "notes_on_the_results": {"notes": ["Electrons: 4.85 mₑ along c, 76 along b and 100 normal to the bc plane, with a harmonic mean of 13.1. Within the layers the mass runs from 4.85 mₑ along c to 76 along b, with a harmonic mean of 9.12, or 8.84 with the heavier counted as 50. Their density-of-states mass, with all bands and valleys, is 9.01 mₑ. At the edge's own wavevector, the next band of its spin lies 0.03 eV higher. Among the states within 0.1 eV of the edge, that vertical distance falls to zero.", "Holes: 6.38 mₑ along b, 17.5 along c and 850 normal to the bc plane, with a harmonic mean of 14.0. Within the layers the mass runs from 6.38 mₑ along b to 17.5 along c, with a harmonic mean of 9.36. Their density-of-states mass, with all bands and valleys, is 19.0 mₑ. Two bands of one spin meet at the edge.", "The gap of these bands, 0.48 eV, is well under HSE06's, 2.90, but HSE06 can overstate the gaps of such compounds, so either may be the nearer.", "The real crystal may be a metal, without these band edges.", "The magnetic cell is twice as large as the crystal's primitive cell. That folds the bands, so the next band can be the same one, brought from another wavevector."]}, "run_times": {"this_property": ["r²SCAN+rVV10 single point with band energies, 8 runs (88 atoms, 36 k-points, spin-polarised): from 90 s (bands at 1 k-point) to 10 min (bands at 143 k-points) on 16 vCPUs (AMD EPYC), summing to 52 min.", "BoltzTraP2, band interpolation and Boltzmann transport (88 atoms, 16 bands, 263 irreducible k-points): 3 s on 4 vCPUs (AMD EPYC).", "Together these used 14 vCPU-hours."]}}